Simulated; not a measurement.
{"formula": "RbKCo2Br8", "space_group": "P1", "property": "relaxed structure and formation energy", "method": {"name": "r²SCAN+U+rVV10 (U = 2.3 eV on Co)", "program": "dft", "known_error": "On oxides and halides with a U in our tests, it missed measured formation enthalpies by 0.03 eV per atom and volumes by 2% on average. Its competing phases and elements may have used any of our builds. Put on one zero, their energies agreed within 0.13 meV per atom in nine of ten, but about one magnetic run in fifty ended in another state."}, "notes": ["A learned potential took the relaxation's first steps, and DFT finished it. No distortion of lower symmetry was looked for, except any that an order of spins or orbitals brings, so the crystal may be unstable against one.", "The hull is built from a list of measured and predicted phases of these elements, in the same method. Most of those were relaxed by a learned potential and then loosely by DFT, which in a few left the potential's cell as it was.", "The energies of the metals with a U, and of O₂, F₂ and Cl₂, each have a shift that is fitted to measured formation enthalpies.", "A label such as Co1 counts that element's sites, in the structure's order.", "The formation energy is relative to bcc Rb, bcc K, Co's fitted energy and solid Br₂.", "Our list of phases has no other structure of this formula, so none was compared.", "Its gap is called direct or indirect in the zone of the magnetic cell, which is twice as large as the crystal's primitive cell and folds its bands.", "In our tests on five chlorides and bromides, the gap in r²SCAN with a U was up to 1.5 eV too narrow.", "r²SCAN+U+rVV10 can choose the wrong magnetic order, or give one to a crystal that really has none.", "With a U, an order of the d orbitals can distort a crystal far more than it really does."], "caution": "Some of these results are doubtful; see the notes after them.", "values": {"formation_energy_eV_per_atom": -0.897, "energy_above_hull_meV_per_atom": 131, "band_gap_eV": 1.19, "gap_is_direct": false, "least_direct_gap_eV": 1.21, "density_g_per_cm3": 3.66, "volume_Å3_per_atom": 33.38, "magnetic_order": "antiferromagnetic", "kind_of_order_is_decided_in_this_method": true, "net_moment_μB_per_formula_unit": 0.0, "dimensions_of_bonding": 3, "is_polar": true, "nearest_neighbours_Å": {"Co–Br": 2.31, "K–Br": 3.27, "Rb–Br": 3.55}, "neighbours": {"Rb": "11 Br at 3.55 to 4.25 Å [1 more Br at 4.50 Å]", "K": "6 Br (3 at 3.27, 1 at 3.28 and 2 at 3.31 Å) [KBr₆ octahedron, angles 80 to 97°]", "Co1 and Co2": "4 Br at 2.31 to 2.34 Å [CoBr₄ tetrahedron, angles 104 to 115°]", "Br1, Br2, Br4, Br5, Br7 and Br8": "1 Co at 2.32 to 2.34 Å, 1 K at 3.27 to 3.31 Å and 1 Rb at 3.55 to 3.72 Å", "Br3": "1 Co at 2.31 Å and 3 Rb (1 at 3.66, 1 at 4.20 and 1 at 4.25 Å)", "Br6": "1 Co at 2.31 Å and 2 Rb at 3.79 and 3.83 Å"}, "lowest_mixture_of_other_formulas": [{"formula": "KCoBr3", "space_group": "Pnma", "share_of_atoms": 0.417, "formation_energy_eV_per_atom": -1.208, "structure_is_by_analogy": true}, {"formula": "RbBr3", "space_group": "Pnma", "share_of_atoms": 0.333, "formation_energy_eV_per_atom": -1.063, "structure_is_by_analogy": true}, {"formula": "CoBr2", "space_group": "P-3m1", "share_of_atoms": 0.25, "formation_energy_eV_per_atom": -0.68}], "energy_above_that_mixture_meV_per_atom": 131}, "structure": {"cell": {"a": 6.941, "b": 6.968, "c": 10.312, "alpha": 109.53, "beta": 90.17, "gamma": 119.49}, "sites": [["Rb", "1a", 0, 0, 0], ["K", "1a", 0.5128, 0.9799, 0.5005], ["Co", "1a", 0.2407, 0.477, 0.7753], ["Co", "1a", 0.7268, 0.4448, 0.2252], ["Br", "1a", 0.0376, 0.4638, 0.328], ["Br", "1a", 0.1511, 0.0826, 0.6735], ["Br", "1a", 0.3047, 0.6151, 0.0175], ["Br", "1a", 0.4124, 0.2238, 0.3083], ["Br", "1a", 0.5487, 0.6993, 0.6902], ["Br", "1a", 0.6246, 0.2473, 0.9837], ["Br", "1a", 0.8115, 0.8356, 0.2886], ["Br", "1a", 0.9319, 0.5006, 0.713]], "relaxed_in": "r²SCAN+U+rVV10 (U = 2.3 eV on Co)", "before_relaxation": {"source": "a calculated one from the Alexandria database", "space_group": "R-3", "cell": {"a": 7.19, "c": 30.156}, "sites": [["Rb", "3a", 0, 0, 0], ["K", "3b", 0, 0, 0.5], ["Co", "6c", 0, 0, 0.2574], ["Br", "6c", 0, 0, 0.3342], ["Br", "18f", 0.0034, 0.3896, 0.4345]]}}, "notes_on_the_results": {"notes": ["The crystal's relaxation began in space group R-3 with 12 atoms in the primitive cell, and didn't keep that symmetry.", "Occupations of the d shells' natural orbitals, out of 1 for each spin, with U = 2.3 eV on Co: Co1, majority 1.00 × 5 and minority 1.00, 0.45, 0.39, 0.19, 0.18; Co2, majority 1.00 × 5 and minority 1.00, 0.50, 0.33, 0.19 × 2.", "The electrons with a U may settle in several states, and this is the lowest that a search found in this cell. The orbitals with a U have less symmetry than the starting structure, and the atoms were free to follow."]}, "run_times": {"relaxation_and_ground_state": ["The learned potential PET-OMat, first guess at the structure, which DFT may not use (12 atoms): 12 s on 4 vCPUs (AMD EPYC).", "r²SCAN+U+rVV10 single point (12 atoms, 25 k-points, spin-polarised): 4.0 min on 4 vCPUs (Intel Xeon).", "r²SCAN+U+rVV10 search for the lowest filling of the orbitals, 3 runs (spin-polarised, light settings): from 2.3 min (24 atoms, 4 k-points) to 13 min (12 atoms, 8 k-points) on 4 vCPUs (Intel Xeon), summing to 28 min.", "r²SCAN+U+rVV10 single point, 4 runs (12 atoms): from 39 s (32 k-points, light settings) to 74 s (25 k-points, spin-polarised) on 4 vCPUs (Intel Xeon), summing to 3.7 min.", "r²SCAN+U+rVV10 single point, 25 runs (spin-polarised): from 9 s (24 atoms, 8 k-points, light settings) to 2.6 min (24 atoms, 60 k-points) on 16 vCPUs, summing to 16 min.", "r²SCAN+U+rVV10 relaxation, 2 runs (12 atoms, spin-polarised): 67 s (25 k-points, 10 steps) and 70 s (60 k-points, 6 steps) on 16 vCPUs (Intel Xeon).", "r²SCAN+U+rVV10 single point with band energies, 2 runs (24 atoms, 60 k-points, spin-polarised): 2.9 min (bands at 68 k-points) and 3.9 min (bands at 67 k-points) on 16 vCPUs (Intel Xeon).", "Together these used 9.1 vCPU-hours."]}}